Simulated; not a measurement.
{"formula": "LuTaO4", "space_group": "I4_1/a", "property": "dielectric response", "method": {"name": "r²SCAN perturbation theory, at 0 K", "program": "dft", "known_error": "In our tests against measurements, in r²SCAN, electronic permittivities under 5, in transition metals' compounds, were typically 10% off (4 crystals), and static ones from 20 to 40 were 16% off (20, mostly measured at room temperature)."}, "notes": ["The indices and the reflectance, at normal incidence, hold well below the gap and above the vibrations, and the polarisability is by Clausius and Mossotti's relation. A single permittivity is a mean over directions, and the single index and the reflectance follow from the mean electronic permittivity. The principal indices are listed lowest first, and the birefringence is their spread.", "Tensors have x along a and y in the plane of a and b, and a Born tensor is that of the atom at its site's listed position, with a row for each direction of the field.", "The listed frequencies are harmonic, at Γ and transverse, with each degenerate set given once. Stability away from Γ wasn't calculated.", "The values leave out spin–orbit coupling.", "The remaining notes are on the crystal's structure and ground state.", "In a wide-gap oxide of Ti, V, Nb, Ta, Mo or W, the gap in r²SCAN is typically 0 to 15% below the measured edge of absorption, by our tests."], "values": {"static_permittivity": 21.9, "electronic_permittivity": 4.37, "ionic_permittivity": 17.5, "refractive_index": 2.09, "principal_refractive_indices": [2.051, 2.11, 2.11], "birefringence": 0.059, "reflectance_below_the_gap": 0.124, "electronic_polarisability_Å3_per_formula_unit": 8.98, "static_permittivity_tensor": [[24.8, 0, 0], [0, 24.8, 0], [0, 0, 16.1]], "electronic_permittivity_tensor": [[4.45, 0, 0], [0, 4.45, 0], [0, 0, 4.21]], "born_charges_e": [{"site": "Lu", "mean": 4.15, "tensor": [[4.29, 0.21, 0], [-0.21, 4.29, 0], [0, 0, 3.86]]}, {"site": "Ta", "mean": 5.37, "tensor": [[5.48, -0.26, 0], [0.26, 5.48, 0], [0, 0, 5.17]]}, {"site": "O", "mean": -2.38, "tensor": [[-2.29, -0.76, 0.48], [-0.79, -2.59, 0.61], [0.37, 0.67, -2.26]]}], "infrared_active_frequencies_cm-1": [103, 111, 170, 198, 359, 465, 637, 657], "permittivity_that_each_adds": [0.36, 7.57, 3.51, 2.72, 1.06, 0.49, 1.45, 0.38], "other_optical_frequencies_cm-1": [81, 113, 159, 162, 238, 277, 324, 337, 365, 448, 472, 557, 711, 722, 814, 816], "highest_polar_longitudinal_frequency_cm-1": 807}, "measured": ["Measured on LuTaO4 (M'-type fergusonite, P2/a, P2/c): electronic permittivity 4.18 (ceramic, 300 K, infrared reflectivity fit).", "Measured on LuTaO4 (M'-type fergusonite, P2/a, P2/c): static permittivity 16.2 (ceramic, 300 K, infrared reflectivity fit)."], "structure": {"origin_choice": 2, "cell": {"a": 5.134, "c": 10.794}, "sites": [["Lu", "4a", 0, 0.25, 0.125], ["Ta", "4b", 0, 0.25, 0.625], ["O", "16f", 0.1848, 0.0007, 0.2834]], "relaxed_in": "r²SCAN", "starting_structure": "a guess, made by putting other elements into another crystal's structure, and relaxing or resizing it with learned potentials"}, "ground_state": {"method": "r²SCAN", "program": "dft", "energy_above_hull_meV_per_atom": 14, "magnetic_order": "none"}, "notes_on_the_results": {"notes": ["Of the 17.5 that the ions add to the mean permittivity, 7.57 comes from the vibration at 111 cm⁻¹ (kinetic energy 81% O and 17% Ta), 3.51 from that at 170 cm⁻¹ (56% Lu, 26% Ta and 19% O) and 2.72 from that at 198 cm⁻¹ (77% O and 23% Lu). The lowest vibration that adds 0.1 or more is at 103 cm⁻¹ (46% Ta, 35% Lu and 19% O), and adds 0.36. The polar vibrations' mean frequency, weighted by what each adds and taken over inverse squares, is 144 cm⁻¹.", "The lowest optical vibration's kinetic energy is 69% Ta, 17% Lu and 14% O, and the highest one's 100% O.", "The structure's symmetry forbids piezoelectricity.", "The remaining notes are on the crystal's structure and ground state.", "The crystal lies 14 meV per atom above another structure of this formula, one from the Materials Project in space group P2/c."]}, "run_times": {"this_property": ["r²SCAN DFPT Γ-point phonons, permittivity and Born charges with their ground state (12 atoms, 75 k-points, further k-points of its own for the field's response): 17 s on 16 vCPUs (AMD EPYC)."]}}